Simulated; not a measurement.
{"material": "Ni(111) on MgO(001) (rock salt structure)", "family": "metal films on oxides and halides", "design": {"metal": "Ni(111)", "substrate": "MgO(001)"}, "interface": "Ni(111) on MgO(001) (rock salt structure)", "metal_structure": "fcc", "model": "A clean film on a clean face, at 0 K. It is strained to a common cell with at least six of its atoms to a layer, and never to a smaller one or a multiple of that, even where the two lattices match, so it usually meets the face at many different sites. The work of adhesion is the work to part them, or twice the metal's surface energy if that is less. The contact angle follows from it by the Young–Dupré equation.", "method": "r²SCAN+rVV10 with PAW at 450 eV, in the DFT code. The learned potential PET-MAD searched for the face's reconstruction and the film's placing, and DFT relaxed the lowest that it found, with the ceramic's lower half held and the film's outer layers rigid. There is no dipole correction. Each material's crystal and surface energy, and an insulator's band edges, were calculated once beforehand, and aren't among this design's timed runs.", "check_against_measurements": {"summary": "The work of adhesion was compared with published wetting, mostly read at second hand (Harding 1970, Ogino 1973, Li 1992, Gladkikh 2015, and others). Nearly all is of liquid drops, whose works were divided by 0.78, the median ratio of the liquids' measured tensions to the calculated surface energies. On 46 pairs, changes were 0.73 J/m² off, against 0.84 for predicting none, but changes of substrate alone were no better than predicting none, and Fe, Co and Ni on silica came out about 1 J/m² too low. So the least change is supported only for a change of metal. A single contact angle, fitted to all pairs, does better, at 0.60. Pairs that reacted in the laboratory were left out, though some are allowed here, such as Ti on MgO. The angle was not scored, and the height and the barrier are unchecked. Three pairs that were found later, on Y₂O₃ and BaTiO₃, were missed by 0.4 to 0.6 J/m², and leave those figures nearly as they are. Only 16 of the listed crystals were compared, so the rest are unchecked, as are films of Sb, Bi and compounds.", "properties": {"work of adhesion": {"bar": "missed, with an error in a change of 0.73 J/m² where at most 0.45 was allowed, and 73% of signs right where 80% were needed", "least_change_taken_as_resolved": "0.8 J/m²"}}, "failed": {"a work of adhesion's change between two substrates": "an error in a change of 0.68 J/m², against a bar of 0.45 and 0.60 for predicting no change"}}, "warnings": ["The pair was screened for reactions by a potential with no spin, which can miss this metal's."], "work_of_adhesion_J_per_m2": 1.08, "work_to_part_J_per_m2": 1.08, "work_to_part_before_sides_relax_J_per_m2": 1.43, "work_to_part_by_PET_MAD_J_per_m2": 0.79, "given_back_as_sides_relax_J_per_m2": {"film": 0.31, "ceramic": 0.04}, "contact_angle_degrees": 124, "metal_surface_energy_J_per_m2": 2.47, "ceramic_surface_energy_mean_of_both_faces_J_per_m2": 1.26, "first_layer_above_highest_ceramic_atom_angstrom": 2.41, "first_layer_to_nearest_ceramic_atom": {"Ni–O": {"least_angstrom": 2.15, "mean_angstrom": 2.7, "film_atoms": 14, "film_atoms_near_the_least": 5, "near_means_within_angstrom": 0.35}, "Ni–Mg": {"least_angstrom": 2.63, "mean_angstrom": 2.75, "film_atoms": 14, "film_atoms_near_the_least": 13, "near_means_within_angstrom": 0.35}}, "in_the_top_angstrom_of_a_cell_of_the_bare_face": "1 O and 1 Mg", "area_angstrom2": 70.4, "film_principal_strains": [-0.0118, -0.022], "angle_as_laid_between_film_shortest_in_plane_bond_and_face_shortest_repeat_degrees": 15.3, "k_mesh": [6, 2, 1], "electron_barrier_with_HSE06_edges_eV": 3.24, "ceramic_HSE06_gap_on_its_mesh_eV": 6.61, "barrier_range_over_the_middle_atoms_eV": 0.25, "barrier_definition": "The bulk's HSE06 conduction edge, lined up on the electrostatic potential at the slab's middle atoms, less the slab's r²SCAN+rVV10 Fermi level. The range is the span of those atoms' line-ups. That span is between single sites of a thin, relaxed slab, and isn't the mean's error. In 173 test designs the innermost atoms alone moved the mean by at most about 0.25 eV.", "bulk_HSE06_and_r2SCAN_edges_seconds_on_16_CPUs": 3, "structure_relaxed_by_PET_MAD": {"cell_angstrom": [[2.966, 2.966, 0.0], [-11.866, 11.866, 0.0], [0.0, 0.0, 25.832]], "elements": ["O", "O", "O", "O", "O", "O", "O", "O", "Mg", "Mg", "Mg", "Mg", "Mg", "Mg", "Mg", "Mg", "O", "O", "O", "O", "O", "O", "O", "O", "Mg", "Mg", "Mg", "Mg", "Mg", "Mg", "Mg", "Mg", "O", "O", "O", "O", "O", "O", "O", "O", "Mg", "Mg", "Mg", "Mg", "Mg", "Mg", "Mg", "Mg", "O", "O", "O", "O", "O", "O", "O", "O", "Mg", "Mg", "Mg", "Mg", "Mg", "Mg", "Mg", "Mg", "Ni", "Ni", "Ni", "Ni", "Ni", "Ni", "Ni", "Ni", "Ni", "Ni", "Ni", "Ni", "Ni", "Ni", "Ni", "Ni", "Ni", "Ni", "Ni", "Ni", "Ni", "Ni", "Ni", "Ni", "Ni", "Ni", "Ni", "Ni", "Ni", "Ni", "Ni", "Ni", "Ni", "Ni", "Ni", "Ni", "Ni", "Ni", "Ni", "Ni", "Ni", "Ni", "Ni", "Ni", "Ni", "Ni", "Ni", "Ni", "Ni", "Ni", "Ni", "Ni", "Ni", "Ni", "Ni", "Ni"], "positions_angstrom": [[-7.416, 10.383, 5.5], [-7.416, 13.349, 5.5], [-4.45, 7.416, 5.5], [-4.45, 10.383, 5.5], [-1.483, 4.45, 5.5], [-1.483, 7.416, 5.5], [1.483, 1.483, 5.5], [1.483, 4.45, 5.5], [-5.933, 11.866, 5.54], [-8.899, 11.866, 5.54], [-2.966, 8.899, 5.54], [-5.933, 8.899, 5.54], [0.0, 5.933, 5.54], [-2.966, 5.933, 5.54], [2.966, 2.966, 5.54], [-0.0, 2.966, 5.54], [-8.899, 8.899, 7.622], [-8.899, 11.866, 7.622], [-5.933, 5.933, 7.622], [-5.933, 8.899, 7.622], [-2.966, 2.966, 7.622], [-2.966, 5.933, 7.622], [0.0, 0.0, 7.622], [-0.0, 2.966, 7.622], [-7.416, 10.383, 7.622], [-7.416, 13.349, 7.622], [-4.45, 7.416, 7.622], [-4.45, 10.383, 7.622], [-1.483, 4.45, 7.622], [-1.483, 7.416, 7.622], [1.483, 1.483, 7.622], [1.483, 4.45, 7.622], [-7.42, 10.387, 9.727], [-7.408, 13.342, 9.733], [-4.443, 7.41, 9.73], [-4.448, 10.382, 9.728], [-1.483, 4.45, 9.729], [-1.491, 7.424, 9.733], [1.483, 1.484, 9.729], [1.484, 4.449, 9.723], [-8.899, 8.899, 9.727], [-8.899, 11.866, 9.733], [-5.933, 5.933, 9.727], [-5.932, 8.899, 9.722], [-2.965, 2.966, 9.725], [-2.966, 5.932, 9.733], [0.0, -0.0, 9.727], [0.001, 2.965, 9.727], [-5.942, 11.874, 11.889], [-8.877, 11.845, 11.848], [-2.952, 8.886, 11.89], [-5.931, 8.9, 11.756], [0.011, 5.924, 11.774], [-2.984, 5.952, 11.862], [2.958, 2.977, 11.784], [0.003, 2.964, 11.889], [-7.4, 10.368, 11.85], [-10.398, 10.399, 11.871], [-4.464, 7.432, 11.852], [-7.415, 7.415, 11.898], [-1.488, 4.454, 11.885], [-4.429, 4.43, 11.869], [1.493, 1.473, 11.885], [-1.483, 1.483, 11.847], [-6.506, 18.398, 14.271], [-7.171, 16.114, 14.485], [-8.255, 20.152, 14.295], [-8.869, 17.796, 13.991], [-9.915, 21.821, 14.435], [-10.544, 19.49, 14.489], [-11.658, 23.554, 13.992], [-12.207, 21.13, 14.079], [-13.305, 25.223, 14.499], [-13.958, 22.901, 14.376], [-14.977, 26.873, 13.989], [-15.625, 24.565, 14.366], [-16.702, 28.609, 14.446], [-17.393, 26.316, 14.112], [-8.58, 16.424, 16.315], [-6.211, 17.07, 16.392], [-10.236, 18.085, 16.323], [-7.939, 18.72, 16.213], [-11.947, 19.826, 16.369], [-9.593, 20.453, 16.395], [-13.647, 21.457, 16.206], [-11.35, 22.133, 16.247], [-15.315, 23.213, 16.398], [-12.984, 23.816, 16.35], [-17.068, 24.88, 16.205], [-14.713, 25.543, 16.347], [-18.702, 26.584, 16.374], [-16.393, 27.18, 16.26], [-7.577, 17.392, 18.331], [-8.212, 15.061, 18.331], [-9.272, 19.087, 18.331], [-9.907, 16.756, 18.331], [-10.967, 20.782, 18.331], [-11.602, 18.451, 18.331], [-12.662, 22.477, 18.331], [-13.298, 20.146, 18.331], [-14.357, 24.172, 18.331], [-14.993, 21.841, 18.331], [-16.052, 25.867, 18.331], [-16.688, 23.536, 18.331], [-17.747, 27.562, 18.331], [-18.383, 25.232, 18.331], [-6.588, 18.38, 20.332], [-7.223, 16.05, 20.332], [-8.283, 20.076, 20.332], [-8.918, 17.745, 20.332], [-9.978, 21.771, 20.332], [-10.614, 19.44, 20.332], [-11.673, 23.466, 20.332], [-12.309, 21.135, 20.332], [-13.368, 25.161, 20.332], [-14.004, 22.83, 20.332], [-15.063, 26.856, 20.332], [-15.699, 24.525, 20.332], [-16.758, 28.551, 20.332], [-17.394, 26.22, 20.332]]}, "structure_relaxed_by_DFT": {"cell_angstrom": [[2.966, 2.966, 0.0], [-11.866, 11.866, 0.0], [0.0, 0.0, 25.832]], "elements": ["O", "O", "O", "O", "O", "O", "O", "O", "Mg", "Mg", "Mg", "Mg", "Mg", "Mg", "Mg", "Mg", "O", "O", "O", "O", "O", "O", "O", "O", "Mg", "Mg", "Mg", "Mg", "Mg", "Mg", "Mg", "Mg", "O", "O", "O", "O", "O", "O", "O", "O", "Mg", "Mg", "Mg", "Mg", "Mg", "Mg", "Mg", "Mg", "O", "O", "O", "O", "O", "O", "O", "O", "Mg", "Mg", "Mg", "Mg", "Mg", "Mg", "Mg", "Mg", "Ni", "Ni", "Ni", "Ni", "Ni", "Ni", "Ni", "Ni", "Ni", "Ni", "Ni", "Ni", "Ni", "Ni", "Ni", "Ni", "Ni", "Ni", "Ni", "Ni", "Ni", "Ni", "Ni", "Ni", "Ni", "Ni", "Ni", "Ni", "Ni", "Ni", "Ni", "Ni", "Ni", "Ni", "Ni", "Ni", "Ni", "Ni", "Ni", "Ni", "Ni", "Ni", "Ni", "Ni", "Ni", "Ni", "Ni", "Ni", "Ni", "Ni", "Ni", "Ni", "Ni", "Ni", "Ni", "Ni"], "positions_angstrom": [[-7.416, 10.383, 5.5], [-7.416, 13.349, 5.5], [-4.45, 7.416, 5.5], [-4.45, 10.383, 5.5], [-1.483, 4.45, 5.5], [-1.483, 7.416, 5.5], [1.483, 1.483, 5.5], [1.483, 4.45, 5.5], [-5.933, 11.866, 5.54], [-8.899, 11.866, 5.54], [-2.966, 8.899, 5.54], [-5.933, 8.899, 5.54], [0.0, 5.933, 5.54], [-2.966, 5.933, 5.54], [2.966, 2.966, 5.54], [0.0, 2.966, 5.54], [-8.899, 8.899, 7.622], [-8.899, 11.866, 7.622], [-5.933, 5.933, 7.622], [-5.933, 8.899, 7.622], [-2.966, 2.966, 7.622], [-2.966, 5.933, 7.622], [0.0, 0.0, 7.622], [0.0, 2.966, 7.622], [-7.416, 10.383, 7.622], [-7.416, 13.349, 7.622], [-4.45, 7.416, 7.622], [-4.45, 10.383, 7.622], [-1.483, 4.45, 7.622], [-1.483, 7.416, 7.622], [1.483, 1.483, 7.622], [1.483, 4.45, 7.622], [-7.423, 10.386, 9.723], [-7.415, 13.346, 9.738], [-4.446, 7.41, 9.724], [-4.451, 10.381, 9.725], [-1.487, 4.451, 9.733], [-1.487, 7.418, 9.734], [1.486, 1.478, 9.736], [1.483, 4.448, 9.72], [-8.9, 8.897, 9.713], [-8.9, 11.863, 9.718], [-5.934, 5.932, 9.713], [-5.934, 8.898, 9.705], [-2.967, 2.965, 9.714], [-2.968, 5.932, 9.715], [-0.001, -0.001, 9.716], [-0.001, 2.965, 9.713], [-5.944, 11.871, 11.851], [-8.876, 11.838, 11.863], [-2.958, 8.885, 11.851], [-5.935, 8.897, 11.759], [0.009, 5.921, 11.788], [-2.992, 5.954, 11.86], [2.952, 2.978, 11.8], [-0.002, 2.963, 11.854], [-7.398, 10.359, 11.801], [-10.395, 10.391, 11.834], [-4.472, 7.432, 11.804], [-7.417, 7.412, 11.847], [-1.49, 4.453, 11.849], [-4.439, 4.435, 11.827], [1.487, 1.477, 11.851], [-1.488, 1.483, 11.796], [-6.525, 18.38, 14.256], [-7.196, 16.097, 14.474], [-8.282, 20.137, 14.28], [-8.894, 17.778, 14.006], [-9.944, 21.808, 14.43], [-10.57, 19.47, 14.476], [-11.676, 23.525, 14.021], [-12.234, 21.12, 14.072], [-13.331, 25.2, 14.48], [-13.981, 22.876, 14.377], [-15.008, 26.859, 14.016], [-15.651, 24.546, 14.364], [-16.721, 28.586, 14.438], [-17.412, 26.3, 14.085], [-8.562, 16.433, 16.32], [-6.214, 17.061, 16.391], [-10.23, 18.1, 16.325], [-7.914, 18.748, 16.223], [-11.948, 19.823, 16.367], [-9.602, 20.449, 16.393], [-13.628, 21.498, 16.238], [-11.314, 22.15, 16.27], [-15.325, 23.204, 16.397], [-12.984, 23.822, 16.351], [-17.031, 24.9, 16.23], [-14.708, 25.545, 16.348], [-18.706, 26.582, 16.369], [-16.378, 27.213, 16.273], [-7.565, 17.401, 18.349], [-8.201, 15.07, 18.349], [-9.26, 19.096, 18.349], [-9.896, 16.765, 18.349], [-10.956, 20.791, 18.349], [-11.591, 18.461, 18.349], [-12.651, 22.486, 18.349], [-13.286, 20.156, 18.349], [-14.346, 24.182, 18.349], [-14.981, 21.851, 18.349], [-16.041, 25.877, 18.349], [-16.677, 23.546, 18.349], [-17.736, 27.572, 18.349], [-18.372, 25.241, 18.349], [-6.576, 18.39, 20.35], [-7.212, 16.059, 20.35], [-8.272, 20.085, 20.35], [-8.907, 17.754, 20.35], [-9.967, 21.78, 20.35], [-10.602, 19.449, 20.35], [-11.662, 23.475, 20.35], [-12.298, 21.144, 20.35], [-13.357, 25.17, 20.35], [-13.993, 22.84, 20.35], [-15.052, 26.866, 20.35], [-15.688, 24.535, 20.35], [-16.747, 28.561, 20.35], [-17.383, 26.23, 20.35]]}, "run_times": ["search of a film's placings with PET-MAD (120 atoms): 39 s on 16 vCPUs (Intel Xeon).", "r²SCAN+rVV10 relaxation of a slab (120 atoms): 304 s on 60 vCPUs (AMD EPYC).", "r²SCAN+rVV10 relaxation of a slab, 4 runs (56 to 64 atoms): 33 to 686 s each on 16 vCPUs (AMD EPYC, Intel Xeon).", "r²SCAN+rVV10 levels of a slab (120 atoms): 131 s on 60 vCPUs (Intel Xeon)."]}